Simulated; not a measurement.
{"material": "amorphous Ti₅₈Nb₂₃Bi₁₄Si₅ oxide", "family": "optical oxide films and glasses", "design": {"base": "Ti", "second": "Nb", "second_percent": 23, "third": "Si", "third_percent": 5, "fourth": "Bi", "fourth_percent": 14}, "nominal_atomic_percent": {"Bi": 4.6, "Nb": 7.55, "O": 67.16, "Si": 1.64, "Ti": 19.05}, "method": "One cell of this glass, which learned potentials quenched from the melt and DFT then relaxed. One cell's values scatter about the glass's. Springs kept the hot anions from pairing. So fast a quench leaves more disorder than a real glass has, and the composition may really crystallise or unmix. VASP then calculated the cells in r²SCAN+rVV10 at one k-point, without spin. A cell counts as relaxed if no force is over 0.15 eV/Å. A learned potential proposes how the ions follow a strain or a field, and directions in which it slides are pinned. That can leave one cell's modulus a fifth too high. The moduli are Voigt's averages, an upper bound. Neighbours are counted within 1.32 times the cation's usual distance to its three nearest anions, and their means are over the cations. The mean bond length averages each kind of bond's median. The formation energy is from the elements' crystals and molecules, whose runs had their own cutoff and k-meshes, with no correction. The electrons' responses are plain r²SCAN's. The spectrum is of independent electrons on a finer mesh, with the empty bands raised by HSE06's shift. Tauc's line is fitted where α is 30,000 to 200,000 per cm, and no gap is given where it ends well below the cells' lowest transitions. The index is at 633 nm, from ε∞ in a finite field, with that spectrum's dispersion.", "check_against_measurements": {"summary": "Against measurements on dense films and bulk glasses of oxides and oxynitrides, this method's mean error, and its root-mean-square error in a change, were: density 1% low and 5% (45 cases); Young's modulus 18% low and 21% (29 cases); index 1% high and 3% (34 cases); dielectric constant κ 3% low and 37% (76 cases); Tauc gap 13% low and 23% (31 cases, and 1 with no value). Over amorphous materials of all sorts, they were 1% high and 2% for 50 bond lengths, and 1% high and 13% for 53 coordination numbers. No formation energy or thermal conductivity was compared.", "properties": {"density": {"bar": "met", "least_change_taken_as_resolved": "12%"}, "Young's modulus": {"bar": "missed, with an error in a change of 21% (23% among films), against a bar of 11% and 64% for predicting no change", "least_change_taken_as_resolved": "26%"}, "refractive index": {"bar": "missed, with an error in a change of 4.1% among films, against a bar of 3.5% and 19% for predicting no change", "least_change_taken_as_resolved": "7%"}, "dielectric constant κ": {"bar": "missed, with an error in a change of 37% (45% among films), against a bar of 15% and 90% for predicting no change", "least_change_taken_as_resolved": "57%"}, "Tauc gap": {"bar": "missed, with an error in a change of 23%, against a bar of 9% and 39% for predicting no change", "least_change_taken_as_resolved": "26%"}, "mean bond length": {"bar": "missed, with an error in a change of 2.7% among films, against a bar of 2% and 22% for predicting no change", "least_change_taken_as_resolved": "4%"}, "mean coordination number": {"bar": "missed, with an error in a change of 13% (15% among films), against a bar of 10% and 69% for predicting no change", "least_change_taken_as_resolved": "17%"}}}, "atoms_in_the_cell": {"Bi": 5, "Nb": 7, "O": 65, "Si": 1, "Ti": 19}, "density_g_per_cm3": 4.995, "youngs_modulus_gpa": 104.935, "mean_coordination": 5.625, "mean_bond_length_angstrom": 2.01, "formation_energy_ev_per_atom": -2.929, "bulk_modulus_gpa": 86.369, "shear_modulus_gpa": 40.437, "failures": [], "structure_from_the_learned_potential": {"cubic_cell_side_angstrom": 10.695, "positions_angstrom": {"Bi": [[3.603, 0.047, 6.481], [1.794, 1.394, 0.032], [1.981, 6.894, 3.404], [10.618, 3.122, 4.749], [4.128, 4.109, 0.536]], "Nb": [[2.254, 3.497, 7.743], [5.924, 9.317, 9.5], [8.47, 7.037, 4.365], [8.475, 1.516, 2.34], [0.5, 6.39, 6.693], [1.246, 5.596, 10.279], [8.111, 4.841, 1.482]], "O": [[4.925, 7.201, 1.348], [3.764, 3.684, 9.086], [7.359, 8.331, 8.237], [0.763, 10.117, 10.27], [6.448, 7.439, 3.665], [4.373, 0.004, 2.956], [1.969, 3.961, 0.369], [7.51, 10.591, 9.697], [1.668, 7.918, 6.797], [1.761, 3.158, 5.965], [3.944, 7.853, 3.736], [8.897, 10.608, 1.241], [10.186, 1.137, 3.316], [0.058, 9.715, 5.01], [6.248, 1.941, 6.766], [5.498, 10.025, 7.774], [4.183, 2.595, 4.407], [10.058, 4.719, 6.582], [3.233, 6.054, 10.512], [8.262, 8.721, 5.626], [3.9, 4.512, 6.559], [3.986, 2.037, 1.476], [8.303, 3.542, 0.043], [10.211, 6.957, 5.079], [8.73, 8.247, 2.829], [5.397, 7.482, 6.56], [3.609, 1.928, 7.419], [6.491, 9.717, 2.049], [2.178, 0.527, 4.508], [8.126, 5.732, 8.564], [8.065, 3.468, 5.404], [7.537, 1.1, 3.905], [2.701, 8.455, 0.942], [10.095, 7.16, 7.967], [7.487, 6.014, 5.755], [9.506, 8.637, 10.558], [1.958, 3.184, 3.457], [1.753, 0.772, 2.039], [10.252, 9.775, 7.881], [9.008, 3.27, 2.472], [10.331, 1.74, 0.23], [6.029, 2.23, 9.248], [7.785, 0.114, 6.853], [10.401, 4.706, 9.817], [8.352, 3.072, 8.071], [6.795, 1.729, 1.44], [9.626, 1.373, 5.843], [7.007, 8.115, 10.616], [0.603, 9.054, 2.361], [1.622, 5.318, 8.105], [3.413, 5.327, 2.804], [6.319, 4.999, 1.965], [8.76, 5.634, 3.165], [2.408, 10.163, 8.111], [8.528, 6.278, 0.458], [5.71, 9.762, 5.111], [0.905, 2.677, 8.662], [1.328, 7.582, 9.619], [9.294, 1.198, 8.851], [4.452, 8.112, 9.577], [6.23, 4.544, 7.47], [4.94, 10.542, 10.594], [0.674, 6.552, 1.116], [5.079, 5.206, 4.536], [1.853, 5.626, 5.114]], "Si": [[3.808, 7.515, 0.232]], "Ti": [[5.33, 0.651, 1.47], [0.747, 10.536, 3.476], [9.608, 10.628, 10.126], [7.403, 1.287, 8.393], [7.729, 1.747, 5.596], [3.3, 4.162, 4.669], [6.616, 8.902, 6.549], [5.198, 6.28, 2.934], [5.467, 5.711, 6.245], [9.624, 3.012, 9.592], [8.233, 4.621, 7.006], [3.018, 1.686, 3.238], [5.175, 3.027, 7.881], [0.839, 8.461, 0.663], [9.546, 10.154, 6.25], [8.459, 7.241, 9.336], [5.285, 9.134, 3.507], [8.056, 8.877, 1.337], [1.164, 8.891, 8.266]]}}, "structure_relaxed_by_dft": {"cubic_cell_side_angstrom": 10.688, "positions_angstrom": {"Bi": [[3.646, 0.055, 6.441], [1.795, 1.42, 0.028], [1.989, 6.911, 3.384], [10.543, 3.158, 4.753], [4.106, 4.122, 0.567]], "Nb": [[2.241, 3.477, 7.733], [5.916, 9.316, 9.496], [8.491, 7.032, 4.371], [8.514, 1.509, 2.319], [0.507, 6.378, 6.698], [1.228, 5.599, 10.256], [8.109, 4.833, 1.499]], "O": [[4.924, 7.198, 1.364], [3.761, 3.676, 9.088], [7.38, 8.336, 8.227], [0.765, 10.126, 10.262], [6.466, 7.429, 3.654], [4.41, 0.019, 2.966], [1.933, 3.951, 0.367], [7.515, 10.581, 9.691], [1.667, 7.916, 6.785], [1.732, 3.146, 5.963], [3.957, 7.856, 3.749], [8.902, 10.571, 1.239], [10.192, 1.143, 3.321], [0.08, 9.734, 5.018], [6.201, 1.903, 6.757], [5.497, 10.015, 7.767], [4.182, 2.591, 4.442], [10.032, 4.706, 6.553], [3.211, 6.058, 10.505], [8.274, 8.728, 5.613], [3.858, 4.519, 6.572], [4.006, 2.044, 1.496], [8.297, 3.559, 0.048], [10.238, 6.968, 5.072], [8.745, 8.223, 2.829], [5.395, 7.483, 6.58], [3.589, 1.931, 7.421], [6.496, 9.697, 2.027], [2.226, 0.498, 4.507], [8.072, 5.727, 8.548], [8.02, 3.461, 5.398], [7.55, 1.086, 3.884], [2.689, 8.454, 0.948], [10.071, 7.111, 7.961], [7.493, 6.034, 5.754], [9.505, 8.625, 10.547], [1.984, 3.186, 3.459], [1.767, 0.789, 2.053], [10.256, 9.758, 7.872], [9.03, 3.274, 2.469], [10.302, 1.744, 0.244], [6.035, 2.221, 9.244], [7.775, 0.1, 6.85], [10.366, 4.73, 9.789], [8.336, 3.069, 8.07], [6.827, 1.715, 1.423], [9.594, 1.397, 5.857], [7.0, 8.094, 10.591], [0.607, 9.065, 2.357], [1.607, 5.312, 8.099], [3.417, 5.319, 2.787], [6.306, 4.97, 1.977], [8.781, 5.614, 3.181], [2.431, 10.18, 8.098], [8.524, 6.285, 0.482], [5.725, 9.751, 5.107], [0.881, 2.686, 8.679], [1.309, 7.591, 9.604], [9.293, 1.195, 8.839], [4.447, 8.112, 9.582], [6.216, 4.507, 7.411], [4.935, 10.546, 10.583], [0.67, 6.558, 1.113], [5.053, 5.215, 4.55], [1.843, 5.606, 5.102]], "Si": [[3.803, 7.512, 0.247]], "Ti": [[5.354, 0.652, 1.466], [0.775, 10.538, 3.477], [9.599, 10.621, 10.12], [7.401, 1.285, 8.389], [7.689, 1.726, 5.581], [3.255, 4.155, 4.653], [6.635, 8.902, 6.55], [5.226, 6.256, 2.945], [5.392, 5.71, 6.267], [9.606, 3.018, 9.569], [8.199, 4.638, 6.981], [3.052, 1.682, 3.243], [5.156, 3.01, 7.883], [0.816, 8.458, 0.654], [9.548, 10.153, 6.244], [8.44, 7.228, 9.338], [5.3, 9.124, 3.499], [8.057, 8.839, 1.331], [1.192, 8.914, 8.25]]}}, "run_times": ["melt and quench on the learned potential PET-MAD-S 1.6 (with VASP's single points, to correct its pressure), 6 runs (97 to 101 atoms): 4,281 to 7,435 s each on 4 vCPUs (AMD EPYC, Intel Xeon).", "r²SCAN+rVV10 relaxation in VASP, 6 runs (97 to 101 atoms): 313 to 6,609 s each on 16 vCPUs (AMD EPYC, Intel Xeon).", "r²SCAN response to a field in VASP, 4 runs (98 to 101 atoms): 1,434 to 3,297 s each on 16 vCPUs (AMD EPYC, Intel Xeon).", "r²SCAN response to a field in VASP (again, by damped steps, as the Born charges had missed their sum rule), 3 runs (100 to 101 atoms): 1,854 to 2,518 s each on 16 vCPUs (Intel Xeon).", "r²SCAN+rVV10 force constants in VASP, 4 runs (98 to 101 atoms): 707 to 1,946 s each on 16 vCPUs (AMD EPYC, Intel Xeon).", "r²SCAN+rVV10 elastic constants in VASP, 6 runs (97 to 101 atoms): 971 to 3,673 s each on 16 vCPUs (AMD EPYC, Intel Xeon).", "HSE06 levels in VASP, 4 runs (98 to 101 atoms): 234 to 375 s each on 16 vCPUs (AMD EPYC, Intel Xeon).", "r²SCAN optical spectrum in VASP, 4 runs (98 to 101 atoms): 526 to 1,104 s each on 16 vCPUs (AMD EPYC, Intel Xeon)."]}